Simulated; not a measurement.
{"series": "Rh(CH2CHCHCH2)* + O* → Rh* + CH2CHCHCH2O*, on the clean faces of conductors", "what_changes": "the face", "about": "These values are gathered from the members' own records, and the series may have further members that aren't given here. A pair of members is compared in the methods that have both. The methods disagree on it if two put it in opposite orders, each by more than any stated margin, and it's otherwise too close to tell if one is within that margin. Signs are counted likewise. A percentage is null where the mean size is within the margin. Agreement between methods doesn't show that they're right.", "quantities": [{"quantity": "the reaction's energy, in eV", "methods_and_checks": ["Plane-wave PAW DFT. rev-vdW-DF2 made the structures and vibrations, from starts that learned potentials proposed, and r²SCAN+rVV10, optB88-vdW and RPBE are single points on those structures. optB88-vdW is close kin to rev-vdW-DF2, so their agreement shows little, and RPBE has no dispersion, so it binds large fragments too weakly. A star marks what is adsorbed. Each fragment is alone in its cell on a clean face, where a film that grows is crowded and rough. Energies are electronic, with no zero-point energy unless they say so. Against 9 binding energies of H, O and small molecules on Ru, Rh and Ir, derived from measurements, the mean absolute error was 0.33 eV (29% of the mean size) in rev-vdW-DF2, 0.49 (43%) in r²SCAN+rVV10, 0.33 (29%) in optB88-vdW and 0.29 (25%) in RPBE. In rev-vdW-DF2, all of them were too strong. RPBE's error is mostly that of NH₃ and two alkanes, which it binds too weakly or not at all. In rev-vdW-DF2, 7 differences between them of over 0.2 eV (0.61 on average) were 25% off, and 100% had the right sign. So rev-vdW-DF2 missed our pass mark (0.2 eV and 25%, with differences under 50% off and 85% right in sign). Trends between faces are barely tested. No measured case had a halogen, a precursor or a large ligand, or was on Mo or a compound. In all 26 whole reactions that were checked against tabulated enthalpies (of metal halides, carbonyls and RuO₄), all four methods put the way from the gaseous precursor to the film too far uphill, by a mean 1.6 to 1.9 eV a molecule (47% to 57% of the mean size). Their spread doesn't show this error, and how it's shared among the steps is unknown."], "members": [{"member": "Rh(111)", "rev-vdW-DF2": 0.72, "r²SCAN+rVV10": 0.78, "optB88-vdW": 0.73, "RPBE": 0.91}, {"member": "Rh(211)", "rev-vdW-DF2": 0.69, "r²SCAN+rVV10": 0.65, "optB88-vdW": 0.7, "RPBE": 0.82}], "agreement": {"margin": 0.05, "all methods but RPBE": {"on_each_member's_sign": {"agree": 2, "disagree": 0}, "on_each_pair's_order": {"agree": 0, "disagree": 0, "too_close_to_tell": 1}}, "all methods": {"on_each_member's_sign": {"agree": 2, "disagree": 0}, "on_each_pair's_order": {"agree": 0, "disagree": 0, "too_close_to_tell": 1}}, "r²SCAN+rVV10 against rev-vdW-DF2": {"on_each_member's_sign": {"agree": 2, "disagree": 0}, "on_each_pair's_order": {"agree": 0, "disagree": 0, "too_close_to_tell": 1}, "mean_difference": 0.01, "mean_absolute_difference_as_percent_of_the_mean_size": 7.1, "mean_absolute_difference_in_changes_between_members_as_percent_of_their_mean_size": null}, "optB88-vdW against rev-vdW-DF2": {"on_each_member's_sign": {"agree": 2, "disagree": 0}, "on_each_pair's_order": {"agree": 0, "disagree": 0, "too_close_to_tell": 1}, "mean_difference": 0.01, "mean_absolute_difference_as_percent_of_the_mean_size": 1.4, "mean_absolute_difference_in_changes_between_members_as_percent_of_their_mean_size": null}, "RPBE against rev-vdW-DF2": {"on_each_member's_sign": {"agree": 2, "disagree": 0}, "on_each_pair's_order": {"agree": 0, "disagree": 0, "too_close_to_tell": 1}, "mean_difference": 0.16, "mean_absolute_difference_as_percent_of_the_mean_size": 22.7, "mean_absolute_difference_in_changes_between_members_as_percent_of_their_mean_size": null}}}, {"quantity": "the barrier, as the rise from the reactants to the highest of them, the top and the products, in eV", "methods_and_checks": ["Plane-wave PAW DFT. rev-vdW-DF2 made the structures and vibrations, from starts that learned potentials proposed, and r²SCAN+rVV10, optB88-vdW and RPBE are single points on those structures. optB88-vdW is close kin to rev-vdW-DF2, so their agreement shows little, and RPBE has no dispersion, so it binds large fragments too weakly. A star marks what is adsorbed. Each fragment is alone in its cell on a clean face, where a film that grows is crowded and rough. Energies are electronic, with no zero-point energy unless they say so. Against 15 barriers of small molecules on Ru, Rh, Ir and NiAl, derived from measurements (three are those of functionals that match molecular beams, one of them RPBE), the mean absolute error was 0.41 eV (46% of the mean size) in rev-vdW-DF2, 0.50 (55%) in r²SCAN+rVV10, 0.35 (39%) in optB88-vdW and 0.16 (18%) in RPBE. On average rev-vdW-DF2 put the 7 from the gas 0.56 eV (77%) too low, the 5 splittings on the surface 0.29 eV (31%) too low and the 3 recombinations 0.28 eV (22%) too high. In rev-vdW-DF2, 29 differences between them of over 0.2 eV (0.87 on average) were 58% off, and 86% had the right sign. So rev-vdW-DF2 missed our pass mark (0.2 eV and 25%, with differences under 50% off and 85% right in sign). RPBE met it. Trends between faces are barely tested. No measured case had a halogen, a precursor or a large ligand, or was on Mo or a silicide. In all 26 whole reactions that were checked against tabulated enthalpies (of metal halides, carbonyls and RuO₄), all four methods put the way from the gaseous precursor to the film too far uphill, by a mean 1.6 to 1.9 eV a molecule (47% to 57% of the mean size). Their spread doesn't show this error, and how it's shared among the steps is unknown."], "members": [{"member": "Rh(111)", "rev-vdW-DF2": 1.53, "r²SCAN+rVV10": 1.7, "optB88-vdW": 1.52, "RPBE": 1.81}, {"member": "Rh(211)", "rev-vdW-DF2": 1.89, "r²SCAN+rVV10": 1.99, "optB88-vdW": 1.86, "RPBE": 2.09}], "agreement": {"margin": 0.05, "all methods but RPBE": {"on_each_member's_sign": {"agree": 2, "disagree": 0}, "on_each_pair's_order": {"agree": 1, "disagree": 0}}, "all methods": {"on_each_member's_sign": {"agree": 2, "disagree": 0}, "on_each_pair's_order": {"agree": 1, "disagree": 0}}, "r²SCAN+rVV10 against rev-vdW-DF2": {"on_each_member's_sign": {"agree": 2, "disagree": 0}, "on_each_pair's_order": {"agree": 1, "disagree": 0}, "mean_difference": 0.135, "mean_absolute_difference_as_percent_of_the_mean_size": 7.9, "mean_absolute_difference_in_changes_between_members_as_percent_of_their_mean_size": 19.4}, "optB88-vdW against rev-vdW-DF2": {"on_each_member's_sign": {"agree": 2, "disagree": 0}, "on_each_pair's_order": {"agree": 1, "disagree": 0}, "mean_difference": -0.02, "mean_absolute_difference_as_percent_of_the_mean_size": 1.2, "mean_absolute_difference_in_changes_between_members_as_percent_of_their_mean_size": 5.6}, "RPBE against rev-vdW-DF2": {"on_each_member's_sign": {"agree": 2, "disagree": 0}, "on_each_pair's_order": {"agree": 1, "disagree": 0}, "mean_difference": 0.24, "mean_absolute_difference_as_percent_of_the_mean_size": 14.0, "mean_absolute_difference_in_changes_between_members_as_percent_of_their_mean_size": 22.2}}}]}